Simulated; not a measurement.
{"formula": "LaHfIn6", "space_group": "P4/mmm", "property": "Bader charges", "method": {"name": "r²SCAN, with Bader's analysis of the density", "program": "our DFT code", "known_error": "In our tests on over 100 crystals, our DFT code's and VASP's mean charges of an element differed by 0.01 e in the median, and by about 0.3 e at most, in perchlorates, where our DFT code's match a calculation with all the electrons."}, "notes": ["Sites are numbered by element in the order of the structure's list, and are given only where an element's atoms differ by 0.05 e or more.", "A Bader charge is not an oxidation state: in a salt it's usually smaller, and in an alloy it also counts how the atoms share the space.", "Our own script averages the atoms' charges, and gives any maximum of the density on a bond between two like atoms of a non-metal or metalloid to those atoms.", "Electrons between the atoms, as in an electride, count as an atom's unless the density has a maximum there.", "The values leave out spin–orbit coupling."], "values": {"mean_charges_e": {"La": 1.22, "Hf": 1.08, "In": -0.38}, "charges_of_unlike_sites_e": {"In1": -0.39, "In2": -0.32, "In3": -0.4}, "mean_basin_volumes_Å3": {"La": 23.2, "Hf": 19.1, "In": 25.7}}, "structure": {"cell": {"a": 4.639, "c": 9.116}, "sites": [["La", "1a", 0, 0, 0], ["Hf", "1b", 0, 0, 0.5], ["In", "1c", 0.5, 0.5, 0], ["In", "1d", 0.5, 0.5, 0.5], ["In", "4i", 0, 0.5, 0.2662]], "relaxed_in": "r²SCAN", "starting_structure": "a calculated one from the Alexandria database"}, "ground_state": {"method": "r²SCAN", "program": "our DFT code", "energy_above_hull_meV_per_atom": 41, "magnetic_order": "none"}, "run_times": {"this_property": ["Our DFT code, r²SCAN single point with Bader charges (8 atoms, 486 k-points): 25 s on 4 vCPUs (AMD EPYC)."]}}